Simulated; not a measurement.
{"formula": "BaHo2PdO5", "space_group": "P4/mbm", "property": "phonon spectrum", "method": {"name": "harmonic phonons by finite displacements in r²SCAN", "program": "Our DFT code for the forces and phonopy 4.13 for the interpolation, with our own scripts for the force constants and sums", "known_error": "In our tests of r²SCAN on insulators without moments, the highest optical frequency at Γ, without any longitudinal shift, was typically 1.3% from the measured one (91 crystals) and the entropy at 298 K 1.2% (62), with nine in ten within about 6 and 4%, but one soft polar mode was 30% too low."}, "notes": ["The force constants are from frozen waves at 6 distinct wavevectors, on a superlattice that is at least 11 Å across.", "The LO–TO splitting is from Born charges and ε∞ found by perturbation theory in our DFT code with r²SCAN.", "The sums over the modes are given whether or not the crystal survives to each temperature, and leave out anharmonicity and thermal expansion.", "The sums also lack the part of the 4f electrons that are held in the core.", "An instability between the calculated wavevectors could be missed, as could a weak one to a uniform strain.", "The Debye temperature is that of a Debye spectrum with the same mean frequency, and can lie far from the usual one, which rests on the sound waves.", "The dispersion's lines are in the reciprocal axes of the conventional cell, and run from Γ up to the wave that doubles the primitive cell. A point with * is interpolated, which is least sure for the lowest branches, and can make a real mode imaginary. At ζ = 0 the longitudinal modes have their shift for that direction.", "Our tests of these vibrations against measurement had no crystal with a partly filled 4f shell in the core.", "The remaining notes are on the crystal's structure and ground state.", "Ho is calculated as trivalent, with its 4f electrons held in the core, so their moment and levels are left out. Its PAW file is pslibrary's, regenerated with an added f projector that was set by agreement with VASP.", "The gap in r²SCAN is usually too narrow, but the 4f levels that are left out, above all Pr's and Tb's, can really lie inside a wide gap, and make the real one narrower still."], "values": {"has_imaginary_modes": false, "highest_frequency_cm-1": 719, "optical_frequencies_at_gamma_cm-1": [70, 90, 94, 94, 95, 103, 103, 112, 113, 113, 136, 136, 143, 145, 145, 151, 154, 161, 161, 172, 193, 193, 207, 223, 227, 227, 242, 247, 267, 267, 297, 312, 322, 322, 349, 349, 374, 376, 380, 400, 408, 445, 445, 597, 608, 621, 621, 674, 674, 708, 719], "frequencies_at_zone_boundary_cm-1": {"X": [64, 64, 66, 66, 101, 101, 103, 103, 105, 105, 113, 113, 125, 125, 126, 126, 144, 144, 149, 149, 166, 166, 191, 191, 201, 201, 205, 205, 226, 226, 257, 257, 298, 298, 344, 344, 352, 352, 375, 375, 377, 377, 423, 423, 442, 442, 602, 602, 622, 622, 689, 689, 716, 716], "Z": [70, 70, 70, 74, 74, 75, 94, 94, 108, 116, 117, 120, 120, 136, 149, 149, 149, 149, 153, 170, 175, 175, 177, 177, 188, 208, 220, 228, 238, 238, 272, 272, 272, 302, 303, 303, 308, 342, 352, 352, 400, 405, 430, 432, 447, 447, 599, 599, 657, 677, 677, 677, 704, 717], "M": [73, 73, 82, 82, 89, 89, 99, 99, 116, 116, 116, 116, 120, 120, 128, 128, 136, 136, 149, 149, 172, 172, 175, 175, 183, 183, 191, 191, 194, 194, 281, 281, 323, 323, 346, 346, 366, 366, 371, 371, 376, 376, 391, 391, 471, 471, 602, 602, 621, 621, 674, 674, 719, 719], "A": [76, 76, 93, 93, 95, 95, 102, 102, 105, 105, 109, 109, 135, 135, 161, 161, 166, 166, 167, 167, 173, 173, 188, 188, 216, 216, 220, 220, 231, 231, 233, 233, 290, 290, 318, 318, 334, 334, 379, 379, 389, 389, 398, 398, 434, 434, 600, 600, 674, 674, 683, 683, 684, 684], "R": [80, 80, 83, 83, 86, 86, 90, 90, 118, 118, 118, 118, 128, 128, 139, 139, 149, 149, 171, 171, 184, 184, 193, 193, 213, 213, 221, 221, 228, 228, 274, 274, 274, 274, 290, 290, 333, 333, 389, 389, 397, 397, 406, 406, 436, 436, 600, 600, 667, 667, 686, 686, 691, 691]}, "dispersion_cm-1": {"(ζ, 0, 0)": {"ζ = 0": [0, 0, 0, 70, 90, 94, 95, 95, 103, 103, 112, 113, 113, 136, 143, 144, 145, 151, 154, 160, 161, 161, 172, 193, 202, 207, 223, 227, 242, 247, 267, 267, 297, 299, 312, 322, 325, 349, 374, 376, 380, 400, 408, 431, 445, 451, 597, 608, 621, 621, 674, 708, 709, 719], "ζ = 1/4*": [36, 38, 61, 75, 83, 97, 98, 100, 105, 107, 110, 112, 114, 132, 133, 139, 146, 149, 152, 153, 168, 169, 181, 182, 198, 204, 214, 226, 233, 240, 252, 263, 299, 303, 322, 331, 335, 363, 372, 375, 377, 391, 409, 432, 444, 446, 598, 606, 622, 622, 679, 700, 713, 718], "ζ = 1/2": [64, 64, 66, 66, 101, 101, 103, 103, 105, 105, 113, 113, 125, 125, 126, 126, 144, 144, 149, 149, 166, 166, 191, 191, 201, 201, 205, 205, 226, 226, 257, 257, 298, 298, 344, 344, 352, 352, 375, 375, 377, 377, 423, 423, 442, 442, 602, 602, 622, 622, 689, 689, 716, 716]}, "(ζ, ζ, 0)": {"ζ = 0": [0, 0, 0, 70, 90, 94, 95, 95, 103, 103, 112, 113, 113, 136, 143, 144, 145, 151, 154, 160, 161, 161, 172, 193, 202, 207, 223, 227, 242, 247, 267, 267, 297, 299, 312, 322, 325, 349, 374, 376, 380, 400, 408, 431, 445, 451, 597, 608, 621, 621, 674, 708, 709, 719], "ζ = 1/4*": [42, 49, 77, 80, 85, 97, 100, 104, 104, 108, 114, 115, 115, 126, 129, 133, 148, 148, 149, 151, 170, 172, 179, 180, 192, 195, 201, 213, 215, 220, 256, 275, 309, 311, 329, 344, 345, 367, 375, 375, 377, 382, 390, 425, 452, 458, 599, 605, 621, 622, 675, 692, 716, 719], "ζ = 1/2": [73, 73, 82, 82, 89, 89, 99, 99, 116, 116, 116, 116, 120, 120, 128, 128, 136, 136, 149, 149, 172, 172, 175, 175, 183, 183, 191, 191, 194, 194, 281, 281, 323, 323, 346, 346, 366, 366, 371, 371, 376, 376, 391, 391, 471, 471, 602, 602, 621, 621, 674, 674, 719, 719]}, "(0, 0, ζ)": {"ζ = 0": [0, 0, 0, 70, 90, 94, 94, 103, 103, 112, 113, 113, 122, 136, 136, 143, 145, 145, 151, 154, 161, 161, 172, 193, 193, 221, 223, 227, 227, 242, 247, 267, 267, 312, 322, 322, 328, 349, 349, 376, 380, 400, 408, 425, 445, 445, 597, 621, 621, 674, 674, 708, 714, 719], "ζ = 1/4*": [40, 40, 70, 78, 82, 89, 89, 99, 99, 115, 117, 117, 124, 127, 139, 139, 150, 150, 152, 165, 169, 169, 183, 196, 196, 210, 210, 220, 222, 222, 265, 286, 286, 306, 308, 308, 318, 350, 350, 358, 393, 401, 422, 427, 446, 446, 609, 609, 619, 676, 676, 706, 706, 716], "ζ = 1/2": [70, 70, 70, 74, 74, 75, 94, 94, 108, 116, 117, 120, 120, 136, 149, 149, 149, 149, 153, 170, 175, 175, 177, 177, 188, 208, 220, 228, 238, 238, 272, 272, 272, 302, 303, 303, 308, 342, 352, 352, 400, 405, 430, 432, 447, 447, 599, 599, 657, 677, 677, 677, 704, 717]}}, "density_of_states": {"bin_width_cm-1": 40, "percent_of_modes": [0, 6, 16, 13, 11, 9, 5, 5, 5, 8, 5, 2, 0, 0, 0, 5, 3, 6]}, "mean_frequency_cm-1": 282, "mean_frequency_by_element_cm-1": {"Ba": 104, "Ho": 136, "Pd": 217, "O": 388}, "debye_temperature_of_the_mean_frequency_K": 540, "widest_gap_cm-1": 126, "branch_groups": [{"branches": 46, "range_cm-1": [0, 471], "kinetic_energy_percent": {"O": 49, "Ho": 26, "Ba": 13, "Pd": 12}}, {"branches": 8, "range_cm-1": [597, 719], "kinetic_energy_percent": {"O": 94}}], "zero_point_energy_meV_per_atom": 52.4, "vibrational_free_energy_meV_per_atom": {"50 K": 52, "100 K": 50, "200 K": 36, "298 K": 14, "600 K": -92, "1000 K": -290}, "vibrational_entropy_J_per_K_mol_atoms": {"50 K": 2.1, "100 K": 7.6, "200 K": 17.7, "298 K": 25.4, "600 K": 41.1, "1000 K": 53.4}, "isochoric_heat_capacity_J_per_K_mol_atoms": {"50 K": 4.8, "100 K": 11.2, "200 K": 17.8, "298 K": 20.8, "600 K": 23.7, "1000 K": 24.5}, "isochoric_specific_heat_at_298_K_J_per_g_K": 0.286, "mean_on_site_force_constant_N_per_m": {"Ba": 98, "Ho": 220, "Pd": 406, "O": 173}, "rms_displacement_along_one_axis_at_298_K_Å": {"Ba": 0.081, "Ho": 0.064, "Pd": 0.058, "O": 0.088}, "rms_displacement_along_one_axis_at_0_K_Å": {"Ba": 0.036, "Ho": 0.03, "Pd": 0.031, "O": 0.059}, "rms_displacement_by_axis_at_298_K_Å": {"Ba": {"c": 0.088, "perpendicular to c": 0.077}, "Ho": {"c": 0.065, "perpendicular to c": 0.064}, "Pd": {"c": 0.05, "perpendicular to c": 0.061}, "O": {"c": 0.083, "perpendicular to c": 0.09}}}, "structure": {"cell": {"a": 6.48, "c": 5.847}, "sites": [["Ba", "2a", 0, 0, 0], ["Ho", "4h", 0.1731, 0.6731, 0.5], ["Pd", "2d", 0, 0.5, 0], ["O", "2b", 0, 0, 0.5], ["O", "8k", 0.3592, 0.8592, 0.2603]], "relaxed_in": "r²SCAN", "starting_structure": "a measured one from the Crystallography Open Database"}, "ground_state": {"method": "r²SCAN", "program": "our DFT code", "energy_above_hull_meV_per_atom": 3, "magnetic_order_without_4f_moments": "none"}, "notes_on_the_results": {"notes": ["The optical frequencies at Γ are without the shift of the longitudinal modes, which takes none above the highest.", "The zone's boundary is listed only where a wave doubles the cell. The softest mode there has 44% of its kinetic energy on Ba and 43% on Ho, and moves the atoms mostly along c. Ba moves furthest."]}, "run_times": {"this_property": ["Our DFT code, r²SCAN single point (18 atoms, 128 k-points): 22 s on 4 vCPUs (AMD EPYC).", "Our DFT code, r²SCAN single point, 42 runs: from 13 s (18 atoms, 128 k-points) to 49 s (36 atoms, 64 k-points) on 16 vCPUs (AMD EPYC), summing to 23 min.", "Our DFT code, r²SCAN DFPT permittivity and Born charges with their ground state (18 atoms, 54 k-points, 96-point k-mesh for the field's response in a reduced basis): 1.9 min on 16 vCPUs (AMD EPYC).", "phonopy, phonon spectrum and thermal properties from given force constants (18 atoms): 3 s on 4 vCPUs (AMD EPYC).", "phonopy, phonon density of states from given force constants (18 atoms): 2 s on 4 vCPUs (AMD EPYC).", "phonopy, phonon dispersion from given force constants (18 atoms): 2 s on 4 vCPUs (AMD EPYC).", "Together these used 6.8 vCPU-hours."]}}